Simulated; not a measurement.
{"formula": "Sc6CoZn5", "space_group": "Cmmm", "property": "orbital make-up of the electronic states", "method": {"name": "r²SCAN, with Löwdin's projections of the states", "program": "our DFT code", "known_error": "In our tests on 61 crystals, our DFT code and VASP agreed within 0.05 eV on a centre and 1 point on a share nine times in ten, but another choice of orbitals often changes a share by 10 to 60% of itself, and typically moves a centre by 0.1 eV, or by 0.3 for an early metal's d and 0.7 for a metal's p."}, "notes": ["Our DFT code projects the states on free atoms' orbitals, made orthogonal by Löwdin's method, and our own script averages over energy, so counts and shares are approximate.", "A shell's centre is the mean energy of the middle 80% of its filled states, over all its element's atoms, and its marks are the means around their 10% and 90% points. Its count includes its share of the bonds, so a formally empty shell has one too.", "In our tests against measurement (in arXiv:1505.05245 and arXiv:2007.11150), r²SCAN put the d states of Zn and Cd 1.6 to 3.2 eV too high.", "Energies are from the Fermi level, and states are counted down to −12 eV, or −17 for Sc 3d and Zn 3d. A shell may have gaps between its marks, so its centre is a mean and needn't be a level. Weight in a distant band can pull a mark far out, and the centre too.", "Densities of states are of both spins, and are converged to about 5%, except beside narrow peaks and in dips. Those at the Fermi level are averaged over about 0.1 eV, so beside a steep edge they take in its tail.", "The rest of the states lies in shells that aren't named, such as most elements' outer s, or in no orbital, as between the atoms. Most metals' empty p shells aren't projected on, so their neighbours' counts and shares take in part of that weight.", "The d shell of Sc is wide enough to take in part of the neighbours' states, so its weight in the filled states and at the Fermi level can be too high.", "The remaining notes are on the crystal's structure and ground state.", "r²SCAN puts the magnetic metals Cr, Fe and Co too low in energy beside many of their compounds, so one that has been made can seem unstable, most of all where that element is among its competing phases.", "r²SCAN can give a metal moments that are too large, or that the real one lacks, and can choose the wrong order."], "values": {"filled_shells": {"Sc 3d": {"electrons_per_atom": 2.1, "centre_eV": -1.59, "lower_mark_eV": -4.4, "upper_mark_eV": -0.3}, "Co 3d": {"electrons_per_atom": 7.8, "centre_eV": -2.05, "lower_mark_eV": -3.0, "upper_mark_eV": -1.1}, "Zn 3d": {"electrons_per_atom": 9.9, "centre_eV": -7.24, "lower_mark_eV": -7.4, "upper_mark_eV": -7.1}}, "states_at_the_fermi_level_per_eV_per_atom": 0.63, "mean_states_per_eV_per_atom_in_ranges_from_the_fermi_level": {"−1.5 to 0 eV": 0.8, "−0.3 to 0 eV": 0.61, "0 to 0.3 eV": 0.64, "0 to 1.5 eV": 0.72}, "shares_at_the_fermi_level_percent": {"Sc 3d": 71, "Co 3d": 3, "Zn 3d": 1, "the rest": 25}, "states_at_the_fermi_level_per_eV_per_atom_of_its_element": {"Sc 3d": 0.9, "Co 3d": 0.21, "Zn 3d": 0.017}}, "structure": {"cell": {"a": 4.656, "b": 13.963, "c": 6.652}, "sites": [["Sc", "4k", 0, 0, 0.2401], ["Sc", "8n", 0, 0.3376, 0.244], ["Co", "2b", 0.5, 0, 0], ["Zn", "2c", 0.5, 0, 0.5], ["Zn", "4i", 0, 0.1679, 0], ["Zn", "4j", 0, 0.168, 0.5]], "relaxed_in": "r²SCAN", "starting_structure": "a calculated one from the Alexandria database"}, "ground_state": {"method": "r²SCAN", "program": "our DFT code", "energy_above_hull_meV_per_atom": 7, "magnetic_order": "antiferromagnetic"}, "notes_on_the_results": {"notes": ["Within 1.5 eV of the Fermi level the density of states, per eV and atom and averaged over about 0.1 eV, is highest (1.42) at the upper end of that range. Within 1.5 eV of the Fermi level it is lowest (0.25) at +0.90 eV."]}, "run_times": {"this_property": ["Our DFT code, r²SCAN single point with density of states (24 atoms, 192 k-points, 1,125-point k-mesh for the density of states, spin-polarised): 2.0 min on 16 vCPUs (AMD EPYC)."]}}